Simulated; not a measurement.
{"molecule": "WHF4", "what": "How tetrafluorohydridotungsten ionises, takes up an electron and breaks into ions, in the gas", "formula": "HF4W", "about": "Each species is calculated as one molecule in vacuum, in its lowest form found. Molecules are chosen to fill series, and some have never been made.", "series": ["The ions of MHF4, in the gas", "The ions of WF4X, in the gas", "The ions of WHₙF4, in the gas", "The ions of WH₅₋ₙFₙ, in the gas", "The ions of WHFₙ, in the gas", "Ions by the loss of H from MHF4, in the gas", "Ions by the loss of X from WF4X, in the gas", "Ions by the loss of H from WH₅₋ₙFₙ, in the gas", "Ions by the loss of H from WHFₙ, in the gas", "Ions by the loss of F from MHF4, in the gas", "Ions by the loss of F from WF4X, in the gas", "Ions by the loss of F from WHₙF4, in the gas", "Ions by the loss of F from WH₅₋ₙFₙ, in the gas", "Ions by the loss of F from WHFₙ, in the gas"], "method": {"program": "PySCF 2.15.1, with density fitting. Our own code converges most of its orbitals, by direct minimisation, moves the atoms, and does some of its sums in a faster order.", "structures": "Relaxed in ωB97X-D3(BJ) and def2-TZVP (def2-SVP on C and H past 12 atoms), with core potentials beyond Kr, and with diffuse s and p functions for an anion. Differences of its forces gave the harmonic vibrations. Hirshfeld's charges and spins rest on spherical, spin-restricted Hartree–Fock atoms in their ground configurations, with fractional fillings.", "search": "A neutral's shapes, conformers and spins were searched with the learned potential OrbMol-v2, and then with DFT. Each ion was relaxed in its likely spins, first in def2-SVP, from the neutral's structure, from forms that the potential proposed and, with up to 8 atoms, from stretched and bent ones. It's the lowest form that any start reached, even if its bonds changed. Other isomers weren't searched for, and may lie lower.", "energies": "Differences of single points on those structures, with all electrons and scalar relativity (X2C), in x2c-TZVPPall with diffuse s, p and d functions (on H, x2c-TZVPall with a diffuse s). Each electronic state is the lowest found in ωB97X-D3(BJ), and the other methods start from it. Open shells are unrestricted, and so is a singlet where that was found to lower it. The main method is ωB97M-V, whose VV10 term is added after convergence, and B2GP-PLYP is a double hybrid. Each species has the spin that is lowest in ωB97M-V, unless all three other functionals put another lower. PBE0, and r²SCAN more so, tend to spread a hole or an extra electron too widely, which makes such ions too stable. An anion counts only if it holds its electron, in ωB97M-V and at its own structure, since the energy of one that doesn't depends on the basis.", "CCSD(T)": "On BHandHLYP's determinant of the same state, in x2c-QZVPPall with diffuse s to f functions (on H, x2c-TZVPPall with diffuse s and p). The empty orbitals are cut to the natural ones with fillings over about 10⁻⁴, and MP2 adds the rest. The valence is correlated, with the outer core of groups 1 to 12 and the filled d shell of groups 13 and 14. It isn't extrapolated to a complete basis.", "shared_terms": "Every method's value includes the same spin–orbit shift, from two-component X2C with Boettger's screening, in a split-valence basis, with 30% exact and 70% non-collinear Slater exchange, whose spin part is scaled where a transition metal's spin would otherwise change. In tests that scaling itself lowered a state by up to 0.14 eV (2% of an ionisation energy), and which states had it isn't recorded. The shift can also miss much of a degenerate level's lowering, which matters most in small radicals of heavy metals. Adiabatic values and thresholds are for 0 K, with the same unscaled zero-point energies. Vertical ones have none. An affinity is positive where the anion lies below the neutral.", "neutrals_whose_search_was_refined_in_PBE0-D3(BJ)_in_dft": ["WHF4", "WF4", "WHF3"]}, "checks_against_measurements": ["On 24 measured vertical ionisation energies of transition metals' compounds (d⁰ and d¹⁰ halides and oxides, metallocenes and two carbonyls), ωB97M-V is off by a mean of 0.22 eV (2.3%), which passes the limit of 5% that was set beforehand, as do its trends. It had no case like this one, so this counts as unchecked.", "On 23 measured adiabatic ionisation energies of transition metals' compounds (small oxides, carbonyls, Cp compounds and three monofluorides), ωB97M-V is off by a mean of 0.22 eV (2.9%), which passes the limit of 5% that was set beforehand, as do its trends. It had no case like this one, so this counts as unchecked.", "On 36 measured adiabatic electron affinities of transition metals' compounds (mostly oxides and carbonyls, with only two halides), ωB97M-V is off by a mean of 0.20 eV (9.8%), which passes the limit of 12% that was set beforehand, as do its trends. It had no case like this one, so this counts as unchecked.", "On 14 measured vertical detachment energies (two thirds of them of metal halides' closed-shell anions), ωB97M-V is off by a mean of 0.13 eV (2.7%), but that is too few to judge. It gave no value for 1 more. Its mean signed error is -2.0%, and its largest is 0.22 eV. Its differences between related molecules are 17% off, and 5 of the 5 that are clearly not zero have the right sign. The other methods' mean errors are PBE0-D3(BJ) 11.1% on 14, r²SCAN-D4 15.0% on 14, B2GP-PLYP-D3(BJ) 5.4% on 14, CCSD(T) 1.2% on 14.", "On 16 measured thresholds of dissociative ionisation (of halomethanes, three hydrides and three carbonyls), ωB97M-V is off by a mean of 0.25 eV (2.1%), which passes the limit of 3% that was set beforehand, as do its trends. It had no case like this one, so this counts as unchecked.", "Vertical affinities and the other thresholds have no check of their own."], "check_of_the_search": "120 of these molecules, of up to 25 atoms, were drawn at random and calculated again from other starts, with twice the search. Of 63 main-group ones, 59 kept their ionisation energies and adiabatic affinity within 0.05 eV (about 0.5% of an ionisation energy), and in 1 a value changed by over 0.2 eV or only one search found the ion. Of 57 with a transition metal, 54 kept their ionisation energies and adiabatic affinity within 0.05 eV (about 0.5% of an ionisation energy), and in none a value changed by over 0.2 eV or only one search found the ion.", "check_in_a_second_code": "Psi4 1.11 repeated ωB97M-V's single points for 56 small molecules drawn at random, from its own first guess and with no search for the electronic state. Of 99 adiabatic ionisation energies and affinities, 88 agree within 0.02 eV (about 0.2% of an ionisation energy, or 1% of an affinity), and 9 differ by over 0.1 eV. In 8 of those Psi4's total energies are the higher, as they would be if it stopped in a higher state. The median difference is 0.3 meV. ", "doubts": ["Some of these results are doubtful; see the notes after them."], "ionisation": {"vertical_ionisation_energy": {"eV": {"ωB97M-V": 9.69, "PBE0-D3(BJ)": 9.56, "r²SCAN-D4": 9.25, "B2GP-PLYP-D3(BJ)": 9.46, "CCSD(T)": 9.52}, "agreement": "They agree on its sign, and span 0.44 eV (5% of ωB97M-V's).", "of_which_eV": {"spin–orbit": 0.05}}, "adiabatic_ionisation_energy": {"eV": {"ωB97M-V": 9.05, "PBE0-D3(BJ)": 8.88, "r²SCAN-D4": 8.67, "B2GP-PLYP-D3(BJ)": 8.9, "CCSD(T)": 8.98}, "agreement": "They agree on its sign, and span 0.38 eV (4% of ωB97M-V's).", "of_which_eV": {"zero-point": 0.07, "spin–orbit": 0.01}}, "the_ion's_relaxation_from_the_neutral's_structure_in_ωB97M-V_eV": -0.67, "the_orbital_that_is_emptied_in_ωB97M-V": {"percent_on": {"W 5d": 72, "F 2p": 24, "beyond the free atoms' filled and partly filled shells": 4}, "rms_radius_Å": 1.3, "without_that_electron_it_is_a": "singlet"}}, "attachment": {"vertical_electron_affinity": {"eV": {"ωB97M-V": 1.63, "PBE0-D3(BJ)": 1.58, "r²SCAN-D4": 1.42, "B2GP-PLYP-D3(BJ)": 1.54, "CCSD(T)": 1.61}, "agreement": "They agree on its sign, and span 0.21 eV (13% of ωB97M-V's).", "of_which_eV": {"spin–orbit": 0.04}}, "adiabatic_electron_affinity": {"eV": {"ωB97M-V": 2.37, "PBE0-D3(BJ)": 2.24, "r²SCAN-D4": 2.09, "B2GP-PLYP-D3(BJ)": 2.29, "CCSD(T)": 2.4}, "agreement": "They agree on its sign, and span 0.31 eV (13% of ωB97M-V's).", "of_which_eV": {"zero-point": 0.09, "spin–orbit": -0.03}}, "anion's_vertical_detachment_energy": {"eV": {"ωB97M-V": 2.94, "PBE0-D3(BJ)": 2.85, "r²SCAN-D4": 2.59, "B2GP-PLYP-D3(BJ)": 2.84, "CCSD(T)": 2.92}, "agreement": "They agree on its sign, and span 0.35 eV (12% of ωB97M-V's).", "of_which_eV": {"spin–orbit": -0.09}}, "the_ion's_relaxation_from_the_neutral's_structure_in_ωB97M-V_eV": -0.72, "the_extra_electron's_orbital_in_the_relaxed_anion_in_ωB97M-V": {"percent_on": {"W 5d": 78, "F 2p": 18}, "rms_radius_Å": 1.3, "without_that_electron_it_is_a": "doublet"}}, "breaking": {"a_threshold_is": "The least energy that an electron has to bring, for two parts at rest in their lowest forms. An ion can appear later than that, since no barrier or rate of breaking is calculated, and attachment happens only at the molecule's resonances, which aren't calculated either. A negative threshold means that the step gives out energy. To break a bond into neutrals or an ion pair, an electron usually has to excite the molecule first, which can take several eV more than the energy given. Only the breaks that are listed were calculated, and another, such as one within a ligand or the loss of H2 or HX, may need less.", "breaks": [{"parts": [{"species": "WF4", "name": "tungsten tetrafluoride", "spins": {"WF4": "singlet", "WF4⁺": "doublet", "WF4⁻": "doublet"}, "in_ωB97M-V_eV": {"adiabatic ionisation energy": 9.06, "adiabatic electron affinity": 2.03}}, {"species": "H", "name": "hydrogen atom", "spins": {"H": "doublet", "H⁺": "singlet", "H⁻": "singlet"}, "in_ωB97M-V_eV": {"adiabatic ionisation energy": 13.45, "adiabatic electron affinity": 0.76}}], "thresholds": [{"bond dissociation energy at 0 K": "WHF4 → WF4 + H", "eV": {"ωB97M-V": 2.28, "PBE0-D3(BJ)": 2.37, "r²SCAN-D4": 2.43, "B2GP-PLYP-D3(BJ)": 2.26, "CCSD(T)": 2.26}, "agreement": "They agree on its sign, and span 0.17 eV (7% of ωB97M-V's).", "of_which_eV": {"zero-point": -0.2, "spin–orbit": -0.09}}, {"dissociative ionisation": "e⁻ + WHF4 → WF4⁺ + H + 2 e⁻", "eV": {"ωB97M-V": 11.34, "PBE0-D3(BJ)": 11.17, "r²SCAN-D4": 11.12, "B2GP-PLYP-D3(BJ)": 11.22, "CCSD(T)": 11.36}, "agreement": "They agree on its sign, and span 0.24 eV (2% of ωB97M-V's).", "of_which_eV": {"zero-point": -0.19, "spin–orbit": -0.02}, "dissociation_energy_of_WHF4⁺_into_these_in_ωB97M-V_eV": 2.29}, {"dissociative ionisation": "e⁻ + WHF4 → WF4 + H⁺ + 2 e⁻", "eV": {"ωB97M-V": 15.73, "PBE0-D3(BJ)": 16.0, "r²SCAN-D4": 16.03, "B2GP-PLYP-D3(BJ)": 15.83, "CCSD(T)": 15.86}, "agreement": "They agree on its sign, and span 0.30 eV (2% of ωB97M-V's).", "of_which_eV": {"zero-point": -0.2, "spin–orbit": -0.09}, "dissociation_energy_of_WHF4⁺_into_these_in_ωB97M-V_eV": 6.68}, {"dissociative attachment": "e⁻ + WHF4 → WF4⁻ + H", "eV": {"ωB97M-V": 0.24, "PBE0-D3(BJ)": 0.38, "r²SCAN-D4": 0.51, "B2GP-PLYP-D3(BJ)": 0.26, "CCSD(T)": 0.21}, "agreement": "They agree on its sign, and span 0.30 eV (125% of ωB97M-V's).", "of_which_eV": {"zero-point": -0.25, "spin–orbit": -0.08}, "dissociation_energy_of_WHF4⁻_into_these_in_ωB97M-V_eV": 2.61}, {"dissociative attachment": "e⁻ + WHF4 → WF4 + H⁻", "eV": {"ωB97M-V": 1.52, "PBE0-D3(BJ)": 1.78, "r²SCAN-D4": 1.75, "B2GP-PLYP-D3(BJ)": 1.75, "CCSD(T)": 1.54}, "agreement": "They agree on its sign, and span 0.26 eV (17% of ωB97M-V's).", "of_which_eV": {"zero-point": -0.2, "spin–orbit": -0.09}, "dissociation_energy_of_WHF4⁻_into_these_in_ωB97M-V_eV": 3.89}, {"ion pair": "e⁻ + WHF4 → WF4⁺ + H⁻ + e⁻", "eV": {"ωB97M-V": 10.58, "PBE0-D3(BJ)": 10.59, "r²SCAN-D4": 10.44, "B2GP-PLYP-D3(BJ)": 10.71, "CCSD(T)": 10.64}, "agreement": "They agree on its sign, and span 0.27 eV (3% of ωB97M-V's).", "of_which_eV": {"zero-point": -0.19, "spin–orbit": -0.02}}]}, {"parts": [{"species": "WHF3", "name": "trifluorohydridotungsten", "spins": {"WHF3": "triplet", "WHF3⁺": "doublet", "WHF3⁻": "doublet"}, "in_ωB97M-V_eV": {"adiabatic ionisation energy": 8.66, "adiabatic electron affinity": 1.48}}, {"species": "F", "name": "fluorine atom", "spins": {"F": "doublet", "F⁺": "triplet", "F⁻": "singlet"}, "in_ωB97M-V_eV": {"adiabatic ionisation energy": 17.43, "adiabatic electron affinity": 3.34}}], "thresholds": [{"bond dissociation energy at 0 K": "WHF4 → WHF3 + F", "eV": {"ωB97M-V": 4.88, "PBE0-D3(BJ)": 4.82, "r²SCAN-D4": 5.13, "B2GP-PLYP-D3(BJ)": 4.93, "CCSD(T)": 4.88}, "agreement": "They agree on its sign, and span 0.31 eV (6% of ωB97M-V's).", "of_which_eV": {"zero-point": -0.11, "spin–orbit": 0.02}}, {"dissociative ionisation": "e⁻ + WHF4 → WHF3⁺ + F + 2 e⁻", "eV": {"ωB97M-V": 13.55, "PBE0-D3(BJ)": 13.43, "r²SCAN-D4": 13.58, "B2GP-PLYP-D3(BJ)": 13.51, "CCSD(T)": 13.54}, "agreement": "They agree on its sign, and span 0.15 eV (1% of ωB97M-V's).", "of_which_eV": {"zero-point": -0.07, "spin–orbit": -0.01}, "dissociation_energy_of_WHF4⁺_into_these_in_ωB97M-V_eV": 4.5}, {"dissociative ionisation": "e⁻ + WHF4 → WHF3 + F⁺ + 2 e⁻", "eV": {"ωB97M-V": 22.31, "PBE0-D3(BJ)": 22.25, "r²SCAN-D4": 22.65, "B2GP-PLYP-D3(BJ)": 22.3, "CCSD(T)": 22.21}, "agreement": "They agree on its sign, and span 0.44 eV (2% of ωB97M-V's).", "of_which_eV": {"zero-point": -0.11, "spin–orbit": 0.02}, "dissociation_energy_of_WHF4⁺_into_these_in_ωB97M-V_eV": 13.26}, {"dissociative attachment": "e⁻ + WHF4 → WHF3⁻ + F", "eV": {"ωB97M-V": 3.4, "PBE0-D3(BJ)": 3.55, "r²SCAN-D4": 3.84, "B2GP-PLYP-D3(BJ)": 3.48, "CCSD(T)": 3.34}, "agreement": "They agree on its sign, and span 0.50 eV (15% of ωB97M-V's).", "of_which_eV": {"zero-point": -0.13, "spin–orbit": -0.05}, "dissociation_energy_of_WHF4⁻_into_these_in_ωB97M-V_eV": 5.77}, {"dissociative attachment": "e⁻ + WHF4 → WHF3 + F⁻", "eV": {"ωB97M-V": 1.55, "PBE0-D3(BJ)": 1.6, "r²SCAN-D4": 1.84, "B2GP-PLYP-D3(BJ)": 1.57, "CCSD(T)": 1.54}, "agreement": "They agree on its sign, and span 0.30 eV (19% of ωB97M-V's).", "of_which_eV": {"zero-point": -0.11, "spin–orbit": 0.03}, "dissociation_energy_of_WHF4⁻_into_these_in_ωB97M-V_eV": 3.92}, {"ion pair": "e⁻ + WHF4 → WHF3⁺ + F⁻ + e⁻", "eV": {"ωB97M-V": 10.21, "PBE0-D3(BJ)": 10.21, "r²SCAN-D4": 10.29, "B2GP-PLYP-D3(BJ)": 10.16, "CCSD(T)": 10.2}, "agreement": "They agree on its sign, and span 0.13 eV (1% of ωB97M-V's).", "of_which_eV": {"zero-point": -0.07, "spin–orbit": 0.0}}]}], "notes": ["In ωB97M-V the lowest dissociative ionisation here is e⁻ + WHF4 → WF4⁺ + H + 2 e⁻, at 11.34 eV. It's the lowest in the other methods too.", "In ωB97M-V the lowest dissociative attachment here is e⁻ + WHF4 → WF4⁻ + H, at 0.24 eV. It's the lowest in the other methods too."]}, "structures": [{"species": "WHF4", "spin": "doublet", "⟨S²⟩_in_ωB97M-V": 0.75, "in_ωB97X-D3(BJ)": {"parts": [{"part": "W", "count": 1, "Hirshfeld_charge_e": 0.82, "Hirshfeld_spin": 0.8}, {"part": "H", "count": 1, "distances_Å": {"W–H": 1.673}, "Hirshfeld_charge_e": -0.04, "Hirshfeld_spin": 0.01}, {"part": "F", "count": 2, "distances_Å": {"W–F": 1.892}, "Hirshfeld_charge_e": -0.24, "Hirshfeld_spin": 0.1}, {"part": "F", "count": 2, "distances_Å": {"W–F": 1.82}, "Hirshfeld_charge_e": -0.15, "Hirshfeld_spin": 0.0}], "angles_degrees": {"F–W–F": [90, 143, 179], "F–W–H": [91, 109]}, "zero_point_energy_eV": 0.443, "harmonic_wavenumbers_cm⁻¹": "133 157 212 217 243 538 655 656 657 755 760 2164", "atoms_Å": "W 0.000 0.000 0.000; H -0.902 -0.475 -1.327; F -0.688 -1.441 1.016; F 1.616 -0.835 -0.067; F 0.715 1.452 -0.982; F -0.991 1.162 0.990"}}, {"species": "WHF4⁺", "spin": "singlet", "starts_relaxed": {"by the learned potential": 25, "by DFT": 8}, "in_ωB97X-D3(BJ)": {"parts": [{"part": "W", "count": 1, "Hirshfeld_charge_e": 1.2}, {"part": "H", "count": 1, "distances_Å": {"W–H": 1.669}, "Hirshfeld_charge_e": 0.05}, {"part": "F", "count": 2, "distances_Å": {"W–F": 1.799}, "Hirshfeld_charge_e": -0.07}, {"part": "F", "count": 2, "distances_Å": {"W–F": 1.78}, "Hirshfeld_charge_e": -0.05}], "angles_degrees": {"F–W–F": [95, 128, 159], "F–W–H": [79, 116]}, "zero_point_energy_eV": 0.511, "harmonic_wavenumbers_cm⁻¹": "151 177 222 240 288 707 777 790 831 863 1019 2181", "atoms_Å": "W 0.000 0.000 0.000; H -1.194 -0.051 -1.165; F -1.053 -1.300 0.662; F 1.398 -1.069 -0.263; F 0.581 1.278 -1.126; F -0.278 1.118 1.357"}}, {"species": "WHF4⁻", "spin": "triplet", "⟨S²⟩_in_ωB97M-V": 2.01, "spins_relaxed": ["singlet", "triplet"], "electronic_energies_of_other_low_spins_over_this_one_eV": {"singlet": {"ωB97M-V": 0.38, "PBE0-D3(BJ)": 0.4, "r²SCAN-D4": 0.38, "B2GP-PLYP-D3(BJ)": 0.39, "note": "This is a mixture of spins (⟨S²⟩ is 1.00 in ωB97M-V), so the pure singlet's gap may differ much. It's probably about twice as large."}}, "starts_relaxed": {"by the learned potential": 42, "by DFT": 17}, "in_ωB97X-D3(BJ)": {"parts": [{"part": "W", "count": 1, "Hirshfeld_charge_e": 0.42, "Hirshfeld_spin": 1.67}, {"part": "H", "count": 1, "distances_Å": {"W–H": 1.682}, "Hirshfeld_charge_e": -0.12, "Hirshfeld_spin": 0.04}, {"part": "F", "count": 4, "distances_Å": {"W–F": 1.945}, "Hirshfeld_charge_e": -0.33, "Hirshfeld_spin": 0.07}], "angles_degrees": {"F–W–F": [89, 167, 168], "F–W–H": [96, 97]}, "zero_point_energy_eV": 0.355, "harmonic_wavenumbers_cm⁻¹": "127 132 134 196 263 284 286 542 550 550 622 2047", "atoms_Å": "W 0.000 0.000 0.000; H -0.895 -0.517 -1.327; F -0.593 -1.397 1.217; F 1.595 -1.045 -0.381; F 0.818 1.527 -0.885; F -1.373 1.177 0.717"}}], "notes_on_the_results": {"doubts": ["The methods disagree on the spin of WHF3⁻: the quartet is lower in PBE0-D3(BJ), by up to 0.02 eV. The relaxed WHF3⁻ is taken as the doublet in every method."]}, "run_times": ["ωB97X-D3(BJ) relaxations of a neutral species, with its vibrations, and its single points in four functionals and with spin–orbit coupling, and its ions at that structure, its Hartree–Fock orbitals and its dipole in small fields, in PySCF, 5 runs (1 to 6 atoms): 6 to 957 s each on 4 vCPUs (AMD EPYC, Intel Xeon).", "CCSD(T) in a quadruple-zeta basis, in PySCF, 18 runs (5 to 6 atoms): 168 to 1,438 s each on 16 vCPUs (AMD EPYC, Intel Xeon).", "search over the ions' shapes, conformers and spins, with the learned potential OrbMol-v2, 3 runs (5 to 6 atoms): 27 to 39 s each on 4 vCPUs (AMD EPYC).", "ωB97X-D3(BJ) relaxations of a cation, with its vibrations, and its single points in four functionals and with spin–orbit coupling, in PySCF, 5 runs (1 to 6 atoms): 4 to 578 s each on 4 vCPUs (AMD EPYC).", "ωB97X-D3(BJ) relaxations of an anion, with its vibrations, and its single points in four functionals and with spin–orbit coupling, in PySCF, 5 runs (1 to 6 atoms): 4 to 1,776 s each on 4 vCPUs (AMD EPYC).", "CCSD(T) in a quadruple-zeta basis, in PySCF, 6 runs (1 atoms): 4 to 8 s each on 4 vCPUs (AMD EPYC)."]}